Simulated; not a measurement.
{"formula": "TlNpO3", "space_group": "P4/mbm", "property": "magnetic ground state among collinear orders", "method": {"name": "r²SCAN", "program": "dft", "known_error": "On compounds of Ce, Yb and the actinides in our tests, it told rightly whether a magnet has a net moment or is an antiferromagnet in 29 of 41, and gave moments to 30 of 43 that have no magnetic order."}, "notes": ["The moments are spins alone, and a site's is that within a sphere whose radius is about 0.4 of its atom's shortest bond.", "A label such as O1 counts that element's sites, in the structure's order.", "The values with spin–orbit coupling rest on a further run, with no atom moved and the spins started along c. All the others leave it out. A small change in an actinide's spin doesn't show that the coupling matters little.", "A partly filled 5f shell has several states in r²SCAN, and a calculation can end in one that is up to 0.1 eV per atom above the lowest, with another gap and another ranking of the magnetic orders.", "The moments on neptunium are the spins alone, without the orbital moment, which opposes the spin and is usually as large or larger. The real moments on neptunium, and their order, may be quite different, or they may vanish.", "r²SCAN puts the filled 5f levels of neptunium too high and the empty ones too low, so the real gap may be much wider than r²SCAN's, as it was by 1.5 to 2 eV in our tests of three dioxides.", "With spin–orbit coupling a gap in r²SCAN is usually too narrow, so it needn't be nearer the real one than the gap without."], "caution": "Some of these results are doubtful; see the notes after them.", "values": {"magnetic_order": "ferromagnetic", "kind_of_order_is_decided_in_this_method": false, "net_moment_μB_per_formula_unit": 2.0, "magnetisation_T": 0.29, "site_moments_μB": {"Np": 1.73, "O1": -0.03, "O2": -0.08}, "with_spin_orbit": {"sizes_of_spin_moments_μB": {"Np": 1.58}, "net_spin_moment_μB_per_formula_unit": 1.86}, "without_it_on_the_same_k_points": {"sizes_of_spin_moments_μB": {"Np": 1.73}, "net_spin_moment_μB_per_formula_unit": 2.0}, "list_of_orders_from_another_structure_or_filling": [{"order": "spins opposed in half of the Np–Np pairs at 4.31 Å, all at 4.33 Å and half at 6.11 Å", "energy_meV_per_magnetic_atom": -167}, {"order": "spins opposed in half of the Np–Np pairs at 4.31 Å, none at 4.33 Å and half at 6.11 Å", "energy_meV_per_magnetic_atom": -162}, {"order": "spins opposed in all of the Np–Np pairs at 4.31 Å, all at 4.33 Å and none at 6.11 Å", "energy_meV_per_magnetic_atom": -23}, {"order": "spins opposed in half of the Np–Np pairs at 4.31 Å, all at 4.33 Å and 2/3 at 6.11 Å", "energy_meV_per_magnetic_atom": -15.1}, {"order": "parallel spins", "energy_meV_per_magnetic_atom": 0}]}, "structure": {"cell": {"a": 6.131, "c": 4.349}, "sites": [["Tl", "2a", 0, 0, 0], ["Np", "2c", 0, 0.5, 0.5], ["O", "2d", 0, 0.5, 0], ["O", "4h", 0.2307, 0.7307, 0.5]], "relaxed_in": "r²SCAN", "starting_structure": "a calculated one, made by putting other elements into a structure from the Materials Project or the Crystallography Open Database and relaxing it with the learned potential PET-OMat"}, "ground_state": {"method": "r²SCAN", "program": "dft", "energy_above_hull_meV_per_atom": 43}, "notes_on_the_results": {"notes": ["By their coarse meshes of k-points, the list's energies can be several meV off.", "The magnetic order is undecided, since an order that lay near or below parallel spins in rougher runs has no final run on this structure. The values are for the lowest that has one. The pairs that O bridges at over 140° are Np–O–Np at 4.34 Å (180°).", "This is the lowest state found from nine collinear starts. The list's distances and energies, per Np, are from rougher runs with fewer k-points, on the structure to which parallel spins first relaxed. With the two compared states relaxed and with the full k-points, the best other state lies 1.7 meV per Np higher. The gap depends on the magnetic order: on the k-points of the final runs in r²SCAN, an order with opposed spins at +1.7 meV per Np has a gap about 0.5 eV wider than the given order's. The list leaves out further states, from −9.5 up. In the list, the state at 0 is a metal.", "Parallel spins gain 186 meV per Np by a distortion that changes the crystal's symmetry, to which an opposed order led. Much of that gain may come from another filling of the f orbitals, and not from the atoms' moves.", "A distortion to a lower symmetry strains the crystal by up to 0.9%, which is averaged out in the structure that is given.", "Another order, which lay 23 meV per Np below parallel spins in the rougher runs, has no final run on this state's structure. So their lead may be smaller.", "The list is from before parallel spins gained 186 meV per Np, so its differences hold much of that gain, and aren't couplings of the spins."]}}